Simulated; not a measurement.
{"film": "amorphous In–Ga–Zn oxide (In:Ga:Zn = 2:1:1)", "defect": "one added H", "series": "Added H atoms in amorphous In–Ga–Zn oxide (In:Ga:Zn = 2:1:1), from site to site", "method": "Plane-wave PAW DFT in our DFT code, at the one k-point (¼, ¼, ¼) and at the film's own fixed lattice. r²SCAN found the structures, with the middle of a smooth cutoff at 330 eV in the searches and then at 540 eV. HSE06, DD-PBE0 and HISS are single points at those structures, at 510 eV. DD-PBE0 has 1/ε∞ = 0.267 of exact exchange, by the film's calculated ε∞, and HISS is a double range-separated hybrid. An even number of electrons was relaxed without spin, and then tested for a lower magnetic state in r²SCAN, but in the hybrids only at saddles with a narrow gap. \"HSE06, relaxed\" is no single point, but has each structure converged again in HSE06. At each charge DFT relaxed starting structures about the site, and for a full shell that stayed there a learned potential proposed more. The lowest form at the site was taken, which needn't be the lowest in the cell. Where hops were searched, it then settled, step by step, into any lower minimum that it reaches with its electrons kept, either over less than 0.2 eV or, if that minimum is no hop away, by a way no higher than its lowest hop. Values are for the settled form unless they say otherwise. H was searched throughout one sphere, of radius 3.5 Å about an O, so its forms lie at different places. At +1 it's a hydroxyl. At −1 it was searched as H⁻ on metal, and separately as a hydroxyl beside two electrons that metals trap within 4.2 Å of the H, and a level takes the lower of those in each method unless it says otherwise. That second search mostly began by drawing two metals together as the O between them made way. It had no learned potential, hops or settling, so how fast its form arises is unknown, and charge 0 wasn't started from it. A formation energy has the Fermi level at the conduction edge, counts O from ½O₂ and H from ½H₂ at rest, and has Kumagai and Oba's correction for a charge's images. A level (q/q′) is the Fermi level at which those charges tie. Levels are counted from the same method's conduction edge in the perfect cell, with its atoms at rest, so a negative one is in the gap and a positive one in the band. That edge is at Γ, from a 2×2×2 mesh. Electrons that spread over more than a quarter of the atoms are the band's, and give no value. Atoms' shares and charges, lengths and harmonic wavenumbers are r²SCAN's. A free energy adds the ideal gas and three modes for each atom that comes or goes, and no other change in the film's vibrations or edges. To see whether the glass itself had relaxed, each full shell's form was undone, with any missing O put back in the best of up to 25 holes. A form one hop away wasn't, and may include such a gain. It's the end of one of the lowest few hops, and others may end lower. In, Ga and Zn count as bonded to O within 2.65, 2.35 and 2.5 Å, and to H within 2.45, 2.2 and 2.25. A bond to O is broken or made if it passes that by 0.15 Å on both sides. Coordinates are in Å from the O, the vacant site, the H or the middle of two H.", "film's_making": "The film is modelled by 8 cubic, periodic and stoichiometric cells of 171 atoms, with no surface and no hydrogen of their own. A learned potential cooled each from a melt, at 10 K/ps from 1,900 to 700 K, at no pressure. r²SCAN relaxed the cells to zero pressure, though a cube keeps a shear stress of about 1 GPa, and aged them: it put a vacancy (neutral, and +2) or a proton at each O, or a hydride beside each metal atom, relaxed, undid that and relaxed again, and kept any form that was over 0.04 eV lower with no O–O or metal–metal bond. A wider search can still find lower ones. A sputtered or ALD film isn't made so, and its structure may differ.", "known_errors": "At 34 sites r²SCAN's search was repeated with twice the effort and another seed. Of their 60 forms, 49 kept their energy within 0.05 eV. Seven came out lower, by up to 0.4 eV (about 30% of r²SCAN's gap), and four higher, by up to 0.75. Forms in five compositions were relaxed again in cells eight times as large, in r²SCAN at the lower cutoff and with no new search. Some bare vacancies then gave their electrons to the band, and fell by 0.4 to 1.5 eV (30% of r²SCAN's gap or more), so the small cell can hold forms that a film wouldn't. They were all three neutral ones whose filled level lay within 0.3 eV of the conduction edge, three of 13 from there to 0.7, and seven of nine at +1 within 0.6, but none of 13 deeper forms. With electrons kept at the defect, 39 levels moved by 0.05 eV (root mean square; 4% of that gap), and 81 formation energies by 0.06, but 20 others, in which more than five atoms move over 0.5 Å, by 0.18 (15%). At the same structures, 16 r²SCAN levels differed in VASP by 0.04 eV, and 40 formation energies by 0.07 (root mean squares; 3 and 5% of the gap). From each method's conduction edge, 29 levels lay on average 0.57 eV higher in r²SCAN than in the RPA with G₀W₀'s edge, and 0.40 higher in HSE06 (19 and 14% of G₀W₀'s gap). DD-PBE0's and HISS's differed from the RPA's by 2 and 5% of it (root mean squares), though their gaps are 17% wider. Those tests were made before the hydroxyl was searched at −1. With about twice the starts its energy stayed within 0.05 eV at 17 of 24 sites, fell at six, by up to 0.3 eV (about 25% of r²SCAN's gap), and rose at one, by 0.4. A site then also starts from the whole cell's other minima, which lowered about one in eight, by a median of 0.3 eV and up to 1.2. Others may be missed by as much. In cells eight times as large, 20 forms with two electrons trapped beside one H were relaxed again too. Five of the nine whose filled level lay over r²SCAN's conduction edge or within 0.3 eV of it gave them to the band, but none of 11 deeper ones. With their electrons kept, their levels moved by 0.05 eV (root mean square; 3% of r²SCAN's gap). With the hydroxyl, 13 r²SCAN levels differed in VASP by 0.02 eV (2% of the gap), and 11 lay on average 0.57 eV over the RPA's, HSE06's 0.36 over, DD-PBE0's 0.04 under and HISS's 0.06 over (19, 12, 1 and 2% of G₀W₀'s gap). The correction for images puts its whole charge at the H, which by a model of two point charges lowers its level by about 0.02 eV.", "lab_check": "We found no measured thermodynamic level or formation energy of this defect in an amorphous film, so those and their trends with composition are unchecked. r²SCAN and HSE06 make H a shallow donor in crystalline ZnO, In₂O₃ and β-Ga₂O₃, as H or muonium is observed to be, while DD-PBE0 and HISS put its (+1/−1) level 0.3 eV under β-Ga₂O₃'s conduction edge. In dense amorphous InGaZnO₄ each method makes the lowest H⁺ stabler than the lowest H⁻ up to the conduction edge, in all eight cells, and in HSE06 no neutral atom was stable at any of 58 sites, as measured carriers and muons imply. A hydroxyl beside two trapped electrons, which was searched after that check, is stabler than the cell's lowest H⁺ at the edge in one of them in DD-PBE0 and HISS, and in none in r²SCAN or HSE06. With no bar set, H⁻'s filled level there (at the 50 or so sites where it stood out from the valence band) was on average 27% shallower in HSE06 than a measured state that grows with H but may be OH's, and 3 to 6% deeper in HISS and DD-PBE0. Five of hydrogen's harmonic wavenumbers in crystalline ZnO and In₂O₃ were 5.3% from measured ones in r²SCAN (root mean square, with the stretches' anharmonicity taken out), which just misses our bar of 5%. HSE06's gap of amorphous InGaZnO₄ is 21% under measured ones, and DD-PBE0's and HISS's are 8 to 9% over.", "cell": {"atoms": "In36 Ga18 Zn18 O99", "side_Å": 13.0, "film's_density_g/cm³": 6.1}, "site": "cell 3, site 140, an O that was chosen at random, apart from its cell's others", "cell's_gap_eV": {"r²SCAN": 1.32, "HSE06": 2.39, "DD-PBE0": 3.25, "HISS": 3.36, "HSE06, relaxed": 2.46}, "calculated_static_permittivity_in_the_correction": 13.8, "charges": [{"charge": "+1", "starting_structures": "54, of which 8 went to another place or bonding", "hydrogen_is": "a hydroxyl", "hydrogen": [{"nearest_O_Å": 1.006, "next_O_Å": 1.6, "between_those_O_Å": 2.6, "nearest_O's_metals": "Zn at 1.97 Å (4 O), Zn at 2.02 Å (4 O), In at 2.24 Å (6 O)", "Bader_charge_e": 0.61}], "from_the_chosen_site_Å": 3.2, "film's_change": {"furthest_move": "Zn by 0.43 Å", "bonds_broken": "1 Zn–O"}, "atoms_within_3.5_Å_xyz": "H 0.00 0.00 0.00; O -0.22 0.56 0.81; O 0.56 -0.88 -1.21; Zn -1.76 1.35 -0.24; Ga 2.11 -1.03 -0.12; Zn 1.27 1.84 0.91; In -0.22 -1.02 2.39; O 1.19 -2.07 1.08; O -2.80 -0.26 -0.15; O -1.04 1.55 -2.11; In -0.35 -2.74 -0.64; Zn -0.09 -0.16 -2.84; O 2.79 0.52 0.61; O -1.43 -2.43 1.16; O 1.43 2.73 -0.82", "H's_wavenumbers_cm⁻¹": [2882, 1266, 1110], "formation_energy_eV": {"r²SCAN": -1.04, "HSE06": -0.91, "DD-PBE0": -0.56, "HISS": -0.62, "HSE06, relaxed": -0.82}, "of_which_the_images'_correction_in_r²SCAN_eV": 0.1, "to_add_for_a_free_energy_eV": {"for its H, against 0.05 bar of H₂": {"100 °C": 0.44}}}, {"charge": "0", "searched_without": "any start from the hydroxyl beside trapped electrons, which with one electron may be a form too, and the lowest", "starting_structures": "2, of which 1 gave electrons to the conduction band", "hydrogen_is": "H on metal", "hydrogen": [{"nearest_O_Å": 2.209, "its_metals": "Zn at 1.80 Å (4 O), Zn at 1.90 Å (4 O), In at 2.02 Å (5 O)", "Bader_charge_e": -0.22}], "from_the_chosen_site_Å": 2.23, "film's_change": {"furthest_move": "O by 0.82 Å", "move_over_0.5_Å": "2 O and 1 Zn", "bonds_broken": "1 Zn–O", "bonds_made": "1 Zn–O"}, "formation_energy_eV": {"r²SCAN": 2.16, "HSE06": 2.47, "DD-PBE0": 2.49, "HISS": 2.57, "HSE06, relaxed": 2.47}}, {"charge": "−1", "searched_as": "H⁻ on metal", "starting_structures": "45, of which 9 gave electrons to the conduction band and 3 went to another place or bonding", "hydrogen_is": "H on metal", "hydrogen": [{"nearest_O_Å": 2.328, "its_metals": "In at 1.84 Å (5 O), Zn at 1.86 Å (4 O), Zn at 1.87 Å (4 O)", "Bader_charge_e": -0.46}], "from_the_chosen_site_Å": 2.22, "film's_change": {"furthest_move": "O by 0.83 Å", "move_over_0.5_Å": "3 O and 1 Zn", "bonds_broken": "1 Zn–O", "bonds_made": "1 Zn–O"}, "atoms_within_3.5_Å_xyz": "H 0.00 0.00 0.00; In 0.04 1.05 1.50; Zn -1.63 -0.90 0.05; Zn 1.08 -0.98 -1.18; Zn -0.59 1.58 -1.56; O 1.24 0.93 -1.74; O -0.14 -2.36 -0.16; O -1.76 0.05 -1.66; O -2.07 0.42 1.53; O 0.49 -0.93 2.44; O 2.42 -1.22 0.37; O -0.66 2.71 0.13; O 1.96 1.76 1.16; Ga 2.97 0.26 1.26; In 1.19 -2.79 1.51", "H's_wavenumbers_cm⁻¹": [1557, 1064, 842], "highest_filled_Kohn–Sham_level_with_over_8%_on_H,_where_near_or_over_the_valence_edge_eV": {"r²SCAN": -0.62, "HSE06": -1.46, "DD-PBE0": -2.29, "HISS": -2.2, "HSE06, relaxed": -1.56}, "formation_energy_eV": {"r²SCAN": 1.5, "HSE06": 1.34, "DD-PBE0": 0.96, "HISS": 0.93, "HSE06, relaxed": 1.33}, "of_which_the_images'_correction_in_r²SCAN_eV": 0.1, "to_add_for_a_free_energy_eV": {"for its H, against 0.05 bar of H₂": {"100 °C": 0.33}}}, {"charge": "−1", "searched_as": "a hydroxyl beside two trapped electrons", "starting_structures": "96, of which 57 gave electrons to the conduction band, 5 went to another place or bonding and 3 trapped their charge elsewhere in the film", "hydrogen_is": "a hydroxyl", "hydrogen": [{"nearest_O_Å": 0.992, "next_O_Å": 1.74, "between_those_O_Å": 2.7, "nearest_O's_metals": "Ga at 1.95 Å (4 O), Zn at 2.08 Å (4 O), Zn at 2.10 Å (5 O)", "Bader_charge_e": 0.6}], "trapped_electrons": {"of_the_highest_filled_level": "In with 4 O has 23% (and gains 0.77 e), Zn with 4 O has 12% (and gains 0.19 e)", "closest_of_those_metals": "In–Zn at 2.86 Å, against 3.42 in the perfect film"}, "from_the_chosen_site_Å": 1.82, "film's_change": {"furthest_move": "O by 1.68 Å", "move_over_0.5_Å": "3 O", "bonds_broken": "2 In–O and 1 Zn–O", "bonds_made": "1 In–O and 2 Zn–O"}, "atoms_within_3.5_Å_xyz": "H 0.00 0.00 0.00; O -0.04 -0.96 -0.26; O -0.47 1.59 0.51; Ga -1.46 1.50 -1.03; Ga 0.32 -1.90 1.41; O 1.07 -0.42 2.24; Zn -1.86 -1.27 -1.20; Zn 1.55 -1.44 -1.56; Zn -0.61 0.80 2.43; Zn 2.36 0.69 1.07; O -1.13 0.33 -2.43; O 2.87 -0.66 -0.22; O -1.88 -0.59 2.26; O -2.98 0.45 -0.52; Zn 0.49 3.29 0.73; O 1.38 -3.15 0.59", "H's_wavenumbers_cm⁻¹": [3166, 1199, 929], "trapped_electrons'_Kohn–Sham_level_eV": {"r²SCAN": 0.08, "HSE06": -0.36, "DD-PBE0": -1.09, "HISS": -0.73, "HSE06, relaxed": -0.59}, "formation_energy_eV": {"r²SCAN": 1.46, "HSE06": 1.27, "DD-PBE0": 0.94, "HISS": 1.17, "HSE06, relaxed": 1.22}, "of_which_the_images'_correction_in_r²SCAN_eV": 0.06, "to_add_for_a_free_energy_eV": {"for its H, against 0.05 bar of H₂": {"100 °C": 0.45}}, "relaxed_at_+1,_in_r²SCAN_at_the_lower_cutoff": {"over_the_form_given_at_+1_eV": 1.33, "film's_furthest_atom_from_its_first_place_Å": 1.33}}], "level_(+1/−1)_from_the_conduction_edge_eV": {"r²SCAN": 1.25, "HSE06": 1.09, "DD-PBE0": 0.75, "HISS": 0.77, "HSE06, relaxed": 1.02}, "that_level_with_each_form_at_−1_eV": {"searched as H⁻ on metal": {"r²SCAN": 1.27, "HSE06": 1.13, "DD-PBE0": 0.76, "HISS": 0.77, "HSE06, relaxed": 1.07}, "searched as a hydroxyl beside two trapped electrons": {"r²SCAN": 1.25, "HSE06": 1.09, "DD-PBE0": 0.75, "HISS": 0.9, "HSE06, relaxed": 1.02}}, "stable_charge_at_the_conduction_edge,_before_any_hop": {"r²SCAN": "+1", "HSE06": "+1", "DD-PBE0": "+1", "HISS": "+1", "HSE06, relaxed": "+1"}, "those_methods_agree_on_it": true, "notes": ["In the second form at −1, in r²SCAN, the highest filled level lies over the conduction edge or within 0.3 eV of it, so in a larger cell the band may take its electrons.", "In the second form at −1, a start whose charge was trapped further off, and so doesn't count as this defect's, lay 0.3 eV lower in the search."], "note_on_the_runs": "A run of rough relaxations has up to four, with the time of all and the steps of the longest.", "run_times": ["rough r²SCAN relaxations of a search, in our DFT code, 32 runs (171 to 172 atoms): 52 to 714 s each on 8 vCPUs (AMD EPYC).", "relaxations with a learned potential, and not DFT, 2 runs (172 atoms): 8 to 9 s each on one shared H100.", "r²SCAN relaxation and single point, in our DFT code, 7 runs (171 to 172 atoms): 161 to 524 s each on 8 vCPUs (AMD EPYC, Intel Xeon).", "single points in HSE06, DD-PBE0, HISS, with the search for lower states, in our DFT code, 4 runs (171 to 172 atoms): 40 to 83 s each on one H200.", "HSE06 relaxation and single point, in our DFT code, 4 runs (171 to 172 atoms): 21 to 49 s each on one H200.", "r²SCAN force constants by finite differences, in our DFT code, 3 runs (172 atoms): 254 to 947 s each on 8 vCPUs (AMD EPYC, Intel Xeon).", "the molecule H₂ in each method, in our DFT code (2 atoms): 179 s on 8 vCPUs (AMD EPYC).", "rough r²SCAN relaxations of a search, in our DFT code, 26 runs (171 to 172 atoms): 116 to 2,231 s each on 4 vCPUs (AMD EPYC, Intel Xeon).", "single points in HSE06, DD-PBE0, HISS, with the search for lower states, in our DFT code (172 atoms): 42 s on one H100.", "HSE06 relaxation and single point, in our DFT code (172 atoms): 27 s on one H100.", "single points in r²SCAN, HSE06, DD-PBE0, HISS, with the search for lower states, in our DFT code (171 atoms): 134 s on one H200.", "single points in HSE06, with the search for lower states, in our DFT code (171 atoms): 36 s on one H200."]}